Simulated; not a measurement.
{"formula": "Na2AuSb", "space_group": "Cmcm", "property": "Mössbauer parameters", "of": {"nucleus": "121Sb"}, "method": {"name": "r²SCAN+rVV10", "program": "dft", "known_error": "In our tests its isomer shifts missed 16 measured ones by 0.5 mm/s on average, and its quadrupole couplings missed 83 measured ones of various elements, three of them Sb's, by 10% in the median."}, "notes": ["The parameters are for atoms at rest. Velocities are for the γ ray of 37.13 keV. The coupling is eQVzz, for the ground level's tabulated quadrupole moment Q of −543 mb (Stone, IAEA, INDC(NDS)-0833, 2021).", "The isomer shift is against InSb, from the density at the nucleus by a straight line that is fitted to the measured shifts of 16 sites. In our tests that line put InSb itself at +0.47 mm/s, and not at zero. How well it ranks similar crystals hasn't been tested.", "Spin–orbit coupling is left out, which can move the gradients at and beside Au and Sb. In our tests it moved some heavy elements' by next to nothing, and Bi's in Bi₂Se₃ by over half.", "The remaining notes are on the crystal's structure and ground state.", "Without spin–orbit coupling, a narrow gap in r²SCAN+rVV10 of a compound of Sb, Te, Hg or Tl can be too wide as well as too narrow.", "With spin–orbit coupling a gap in r²SCAN+rVV10 is usually too narrow, so it needn't be nearer the real one than the gap without."], "values": {"sites": {"Sb": {"isomer_shift_mm_per_s": 0.83, "quadrupole_coupling_mm_per_s": 5.95, "Vzz_1e21_V_per_m2": -13.6, "asymmetry": 0.3, "Vzz_axis": "along a"}}}, "structure": {"cell": {"a": 9.181, "b": 7.519, "c": 5.82}, "sites": [["Na", "8g", 0.1784, 0.3365, 0.25], ["Au", "4a", 0, 0, 0], ["Sb", "4c", 0, 0.7019, 0.25]], "relaxed_in": "r²SCAN+rVV10", "starting_structure": "a measured one from the Crystallography Open Database"}, "ground_state": {"method": "r²SCAN+rVV10", "program": "dft", "energy_above_hull_meV_per_atom": 0, "magnetic_order": "none"}, "notes_on_the_results": {"notes": ["By Löwdin's projections, Sb's valence shell holds 1.73 s and 4.35 p electrons, of which the p orbital along the axis of Vzz holds 1.59 electrons, and the two across it 1.38 each on average. These counts move charge from anions to cations, so they compare only between sites with like neighbours, and to about 0.03 electron. In our tests such counts followed large changes of a gradient, but not always those of about 10%. In a few test crystals an s electron was worth about −19 mm/s of shift, and a p electron +1."]}, "run_times": {"this_property": ["r²SCAN+rVV10 single point with electric field gradients (8 atoms, 192 k-points): 12 s on 4 vCPUs (AMD EPYC).", "r²SCAN+rVV10 single point (8 atoms, 192 k-points): 16 s on 4 vCPUs (AMD EPYC).", "Together these used 1.9 vCPU-minutes."]}}